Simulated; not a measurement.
{"material": "amorphous Lu₀.₅Zr₀.₅O₁.₅N₀.₁₇ on Ge", "family": "amorphous insulators on silicon, germanium and other cubic channels", "design": {"channel": "Ge", "host": "Zr", "guest": "Lu", "share": 0.5, "nitrogen": 0.1}, "what": "one periodic stack of amorphous Lu₀.₅Zr₀.₅O₁.₅N₀.₁₇ and Ge(001), with two interfaces", "formula": "Lu23Zr23Ge88N9O83", "method": "A stack is periodic, with two abrupt interfaces on Ge(001), and has no native oxide, interlayer, hydrogen or fixed charge. The insulator has just enough extra anions to take the electrons of the faces' cut bonds. The insulator was melted and quenched between the faces by the learned potential PET-MAD, with every mass set to 25 u, under restraints that keep the channel whole, its back bonds free of anions, the anions apart and the film unpolarised. Then r²SCAN relaxed it for up to about eight steps at one k-point, with the channel's inner planes held, and lined up the two sides by the potentials at their atoms. The insulator's edges are medians over 6 cells of the glass alone, which PET-MAD quenched and r²SCAN relaxed. They are from PBE0 with 1/ε∞ of exact exchange, in one snapshot of PET-MAD's zero-point and 300 K vibrations. The channel's edges are HSE06's at r²SCAN's lattice, with the valence edge raised as spin–orbit coupling raises r²SCAN's. The code is our DFT code, but for the channel's lattice and spin–orbit shift and the glass's ε∞, which are VASP's.", "check_against_measurements": {"summary": "This method failed its check, against internal photoemission from one group on 12 channels and photoemission from seven groups on silicon. Between channels, a change in the insulator's conduction edge over the channel's valence edge was 0.68 eV off (root mean square), where 0.5 was allowed and predicting no change gives 0.70. A change of insulator was 0.69 eV off for electrons, against 0.64, and 0.87 for holes, against 0.92. Without silica, both were about twice as far off as predicting no change. Against internal photoemission, the conduction edges of insulators other than silica lay 0.5 eV too low on silicon, on average, and 0.5 eV too high on germanium. Barriers for holes were 0.7 eV too high on average, and Al₂O₃'s and HfO₂'s on silicon 0.9 to 2.3 eV too high. Nine of the alloy channels weren't compared, SiGe among them. The channel's gap, which the barrier for electrons subtracts, is unchecked, as are the density, the permittivity and the bonds.", "properties": {}}, "caveats": ["The potential feels no long-range field, and it sets where the ions near the interface end up, and so the interface's dipole. Melting eight pairs again in r²SCAN moved their mean barriers by up to 0.7 eV, and the standard errors leave that out.", "A stack has a gap if r²SCAN gives it over 0.3 eV at its one k-point. The others are averaged in, and the mean is unsound if they are the majority.", "By our own rule, a cell is partly crystallised if its cations' strongest Bragg peak is over half a perfect crystal's. Glassy ones have 0.15 to 0.4 of it, and some lie between.", "The hybrid's gaps of these glasses can miss those of real films by about 2 eV either way. Silica's is 9.9 eV against a measured 8.9 (Afanas'ev and Stesmans, 2000)."], "this_stack": {"electron_barrier_ev": 2.177, "hole_barrier_ev": 2.027, "r2scan_gap_at_one_k_point_ev": 0.043}, "mean_of_all_stacks": {"electron_barrier_ev": 2.178, "hole_barrier_ev": 2.026, "percent_with_a_gap": 70.0}, "partly_crystallised": false, "strongest_bragg_peak_of_the_cations": 0.198, "mean_atom_of_the_channel_faces": {"bonds_to_insulator_anions": 2.0, "bonds_to_insulator_cations": 0.0, "bonds_along_the_face": 0.125, "share_with_under_four_bonds": 0.0}, "largest_force_left_ev_angstrom": 0.073, "quench_ps": 13.8, "structure_from_learned_potential": {"lattice_angstrom": [[11.361, 0.0, 0.0], [0.0, 11.361, 0.0], [0.0, 0.0, 30.876]], "sites_fractional": [["Ge", 0.0137, 0.0232, 0.4622], ["Ge", 0.2243, 0.2205, 0.4617], ["Ge", 0.9573, 0.4505, 0.4732], ["Ge", 0.2704, 0.7811, 0.4703], ["Ge", 0.5039, 0.9844, 0.4549], ["Ge", 0.7362, 0.2703, 0.463], ["Ge", 0.5197, 0.5195, 0.4599], ["Ge", 0.7373, 0.7269, 0.4581], ["Ge", 0.111, 0.37, 0.4205], ["Ge", 0.378, 0.1287, 0.4151], ["Ge", 0.1222, 0.8767, 0.4187], ["Ge", 0.3704, 0.6327, 0.4195], ["Ge", 0.6208, 0.3818, 0.4113], ["Ge", 0.8658, 0.1292, 0.4177], ["Ge", 0.6281, 0.8624, 0.4097], ["Ge", 0.8843, 0.609, 0.4191], ["Ge", 0.9944, 0.2489, 0.3697], ["Ge", 0.2509, 0.9983, 0.3701], ["Ge", 0.0012, 0.7455, 0.3717], ["Ge", 0.2444, 0.4984, 0.3735], ["Ge", 0.4993, 0.2507, 0.3679], ["Ge", 0.7516, 0.0002, 0.369], ["Ge", 0.4934, 0.7442, 0.3674], ["Ge", 0.7539, 0.5035, 0.3682], ["Ge", 0.125, 0.125, 0.322], ["Ge", 0.375, 0.375, 0.322], ["Ge", 0.125, 0.625, 0.322], ["Ge", 0.375, 0.875, 0.322], ["Ge", 0.625, 0.125, 0.322], ["Ge", 0.875, 0.375, 0.322], ["Ge", 0.625, 0.625, 0.322], ["Ge", 0.875, 0.875, 0.322], ["Ge", 0.0, 0.0, 0.276], ["Ge", 0.25, 0.25, 0.276], ["Ge", 0.0, 0.5, 0.276], ["Ge", 0.25, 0.75, 0.276], ["Ge", 0.5, 0.0, 0.276], ["Ge", 0.75, 0.25, 0.276], ["Ge", 0.5, 0.5, 0.276], ["Ge", 0.75, 0.75, 0.276], ["Ge", 0.125, 0.375, 0.23], ["Ge", 0.375, 0.125, 0.23], ["Ge", 0.125, 0.875, 0.23], ["Ge", 0.375, 0.625, 0.23], ["Ge", 0.625, 0.375, 0.23], ["Ge", 0.875, 0.125, 0.23], ["Ge", 0.625, 0.875, 0.23], ["Ge", 0.875, 0.625, 0.23], ["Ge", 0.0, 0.25, 0.184], ["Ge", 0.25, 0.0, 0.184], ["Ge", 0.0, 0.75, 0.184], ["Ge", 0.25, 0.5, 0.184], ["Ge", 0.5, 0.25, 0.184], ["Ge", 0.75, 0.0, 0.184], ["Ge", 0.5, 0.75, 0.184], ["Ge", 0.75, 0.5, 0.184], ["Ge", 0.125, 0.125, 0.138], ["Ge", 0.375, 0.375, 0.138], ["Ge", 0.125, 0.625, 0.138], ["Ge", 0.375, 0.875, 0.138], ["Ge", 0.625, 0.125, 0.138], ["Ge", 0.875, 0.375, 0.138], ["Ge", 0.625, 0.625, 0.138], ["Ge", 0.875, 0.875, 0.138], ["Ge", 0.9962, 0.0019, 0.0895], ["Ge", 0.2496, 0.2511, 0.0948], ["Ge", 0.9896, 0.5047, 0.0919], ["Ge", 0.2465, 0.7637, 0.0898], ["Ge", 0.5008, 0.0011, 0.0871], ["Ge", 0.7434, 0.2584, 0.0899], ["Ge", 0.4934, 0.511, 0.0932], ["Ge", 0.7486, 0.7547, 0.0884], ["Ge", 0.1141, 0.3681, 0.0532], ["Ge", 0.3692, 0.1418, 0.0435], ["Ge", 0.126, 0.8865, 0.0378], ["Ge", 0.3868, 0.6501, 0.0462], ["Ge", 0.6049, 0.3857, 0.0457], ["Ge", 0.8788, 0.1406, 0.0454], ["Ge", 0.6209, 0.8696, 0.0379], ["Ge", 0.8702, 0.6225, 0.0399], ["Ge", 0.041, 0.2247, 0.9992], ["Ge", 0.2156, 0.0615, 0.9949], ["Ge", 0.0383, 0.7112, 0.9942], ["Ge", 0.2458, 0.5054, 0.0196], ["Ge", 0.4453, 0.3114, 0.9955], ["Ge", 0.7685, 0.0035, 0.0001], ["Ge", 0.5036, 0.7317, 0.9754], ["Ge", 0.7039, 0.5219, 0.9963], ["Zr", 0.9774, 0.6489, 0.8776], ["O", 0.1041, 0.5276, 0.7329], ["O", 0.1554, 0.5991, 0.9822], ["O", 0.0299, 0.244, 0.6509], ["O", 0.391, 0.0789, 0.5567], ["Zr", 0.1386, 0.335, 0.6093], ["O", 0.3563, 0.4708, 0.8739], ["O", 0.7744, 0.3561, 0.6246], ["Lu", 0.7186, 0.7521, 0.7232], ["O", 0.9897, 0.7335, 0.9392], ["Lu", 0.1903, 0.5709, 0.6714], ["O", 0.7241, 0.86, 0.9454], ["Lu", 0.0047, 0.3452, 0.887], ["O", 0.7957, 0.1164, 0.6556], ["O", 0.6, 0.66, 0.6828], ["O", 0.7086, 0.2122, 0.7199], ["O", 0.3293, 0.0509, 0.8584], ["O", 0.8082, 0.694, 0.7802], ["O", 0.9322, 0.9712, 0.5051], ["N", 0.8421, 0.3538, 0.4955], ["Lu", 0.7777, 0.9675, 0.5382], ["Zr", 0.7041, 0.5558, 0.9002], ["Lu", 0.4426, 0.7363, 0.6455], ["Zr", 0.6188, 0.9633, 0.9126], ["O", 0.5889, 0.9955, 0.5041], ["O", 0.6227, 0.2906, 0.7981], ["O", 0.9988, 0.3036, 0.9539], ["O", 0.3838, 0.8967, 0.4824], ["O", 0.0687, 0.4967, 0.6193], ["O", 0.3789, 0.5316, 0.6777], ["O", 0.7003, 0.0905, 0.9564], ["N", 0.3309, 0.4219, 0.977], ["O", 0.0873, 0.3884, 0.8215], ["O", 0.4586, 0.2243, 0.6691], ["N", 0.791, 0.668, 0.6179], ["Zr", 0.1756, 0.7942, 0.5882], ["N", 0.2765, 0.0474, 0.941], ["O", 0.3758, 0.6931, 0.9363], ["Zr", 0.5128, 0.4372, 0.8287], ["O", 0.7446, 0.429, 0.9512], ["Zr", 0.4691, 0.9042, 0.5472], ["O", 0.1796, 0.2226, 0.7488], ["O", 0.7658, 0.785, 0.5106], ["O", 0.1099, 0.772, 0.656], ["O", 0.5691, 0.607, 0.8562], ["O", 0.2392, 0.9318, 0.7661], ["Lu", 0.1298, 0.8417, 0.8175], ["O", 0.9664, 0.0421, 0.9046], ["N", 0.1418, 0.0974, 0.4849], ["O", 0.0613, 0.2085, 0.57], ["O", 0.4107, 0.2707, 0.8311], ["Zr", 0.4699, 0.7253, 0.825], ["O", 0.563, 0.3351, 0.5964], ["O", 0.1386, 0.966, 0.5809], ["O", 0.6004, 0.503, 0.7746], ["O", 0.7942, 0.707, 0.8837], ["O", 0.5243, 0.9099, 0.6709], ["Zr", 0.6528, 0.2436, 0.6572], ["O", 0.4439, 0.0646, 0.7725], ["O", 0.6375, 0.6136, 0.4805], ["O", 0.7765, 0.9006, 0.691], ["N", 0.6135, 0.4156, 0.6868], ["Lu", 0.3727, 0.5836, 0.5565], ["O", 0.1727, 0.2332, 0.8887], ["O", 0.2804, 0.2621, 0.5137], ["O", 0.0615, 0.6459, 0.818], ["O", 0.3877, 0.5601, 0.7946], ["O", 0.2425, 0.7353, 0.5259], ["Zr", 0.4112, 0.3801, 0.6455], ["Lu", 0.4516, 0.2871, 0.5411], ["Lu", 0.4763, 0.59, 0.7312], ["O", 0.5908, 0.0982, 0.6194], ["Lu", 0.3581, 0.2073, 0.8991], ["O", 0.5267, 0.8643, 0.8618], ["N", 0.8561, 0.9371, 0.6048], ["O", 0.011, 0.7346, 0.5828], ["Lu", 0.9348, 0.5659, 0.5768], ["Zr", 0.2884, 0.5423, 0.9265], ["N", 0.0281, 0.017, 0.6872], ["Zr", 0.1355, 0.0543, 0.8924], ["Zr", 0.7431, 0.3223, 0.5581], ["O", 0.4817, 0.7295, 0.5361], ["O", 0.3676, 0.876, 0.6014], ["O", 0.0898, 0.0423, 0.8261], ["O", 0.5348, 0.7716, 0.7654], ["Zr", 0.7072, 0.3786, 0.7455], ["O", 0.7651, 0.9684, 0.8734], ["O", 0.2876, 0.0045, 0.6862], ["O", 0.4977, 0.2626, 0.9451], ["Lu", 0.1756, 0.1637, 0.6848], ["Lu", 0.0315, 0.3402, 0.7604], ["O", 0.8019, 0.9781, 0.7849], ["O", 0.818, 0.1586, 0.5676], ["Zr", 0.533, 0.1519, 0.8166], ["Lu", 0.4051, 0.0597, 0.6328], ["Lu", 0.7791, 0.8278, 0.8261], ["O", 0.6247, 0.8733, 0.5804], ["O", 0.4588, 0.4631, 0.5091], ["Lu", 0.8538, 0.0703, 0.7254], ["O", 0.2559, 0.1788, 0.6155], ["Lu", 0.8962, 0.0921, 0.8329], ["Lu", 0.6995, 0.2575, 0.9162], ["O", 0.3037, 0.7536, 0.8397], ["O", 0.5736, 0.1265, 0.8798], ["Zr", 0.6888, 0.9608, 0.6377], ["O", 0.2331, 0.3657, 0.6653], ["O", 0.5294, 0.5888, 0.6025], ["N", 0.6148, 0.6189, 0.9599], ["O", 0.342, 0.7476, 0.7043], ["Zr", 0.8855, 0.8865, 0.9199], ["O", 0.1609, 0.8757, 0.8887], ["O", 0.0177, 0.5161, 0.519], ["O", 0.2818, 0.6585, 0.6115], ["O", 0.1334, 0.5461, 0.8925], ["O", 0.3287, 0.4048, 0.5857], ["Zr", 0.6764, 0.5238, 0.6346], ["Lu", 0.6596, 0.6805, 0.5543], ["Zr", 0.14, 0.8909, 0.7063], ["O", 0.8687, 0.4536, 0.7494], ["Lu", 0.2539, 0.1038, 0.7945], ["Zr", 0.2031, 0.1083, 0.5518], ["O", 0.8891, 0.689, 0.6984], ["Lu", 0.2104, 0.5262, 0.8255], ["O", 0.7467, 0.5043, 0.5622], ["O", 0.6275, 0.4012, 0.8766], ["O", 0.8496, 0.2406, 0.873], ["O", 0.0522, 0.7944, 0.7523], ["Zr", 0.9649, 0.6325, 0.7531], ["Zr", 0.9382, 0.1063, 0.615], ["Lu", 0.4149, 0.9117, 0.7305], ["O", 0.8837, 0.5027, 0.8837], ["O", 0.4897, 0.8787, 0.9507], ["O", 0.6291, 0.2557, 0.5099], ["O", 0.9059, 0.9382, 0.9835], ["O", 0.9205, 0.193, 0.7727], ["Lu", 0.3429, 0.8791, 0.9005], ["O", 0.9537, 0.828, 0.8526], ["Zr", 0.9135, 0.7882, 0.6392]]}, "structure_after_r2scan": {"lattice_angstrom": [[11.361, 0.0, 0.0], [0.0, 11.361, 0.0], [0.0, 0.0, 30.876]], "sites_fractional": [["Ge", 0.0144, 0.0213, 0.4608], ["Ge", 0.2242, 0.2159, 0.4604], ["Ge", 0.9597, 0.4513, 0.4721], ["Ge", 0.2723, 0.7758, 0.4702], ["Ge", 0.5012, 0.9795, 0.4556], ["Ge", 0.7416, 0.271, 0.4621], ["Ge", 0.5226, 0.516, 0.4587], ["Ge", 0.7361, 0.7238, 0.4576], ["Ge", 0.113, 0.3684, 0.42], ["Ge", 0.3787, 0.1253, 0.415], ["Ge", 0.124, 0.8727, 0.4186], ["Ge", 0.3719, 0.6297, 0.4193], ["Ge", 0.6227, 0.3785, 0.4103], ["Ge", 0.8671, 0.127, 0.4166], ["Ge", 0.6278, 0.862, 0.41], ["Ge", 0.884, 0.6093, 0.4185], ["Ge", 0.9946, 0.2492, 0.3694], ["Ge", 0.2506, 0.9959, 0.3702], ["Ge", 0.0012, 0.745, 0.371], ["Ge", 0.2443, 0.4978, 0.3728], ["Ge", 0.4986, 0.2489, 0.3675], ["Ge", 0.7508, 0.9998, 0.3685], ["Ge", 0.4934, 0.7441, 0.3675], ["Ge", 0.7538, 0.503, 0.368], ["Ge", 0.125, 0.125, 0.322], ["Ge", 0.375, 0.375, 0.322], ["Ge", 0.125, 0.625, 0.322], ["Ge", 0.375, 0.875, 0.322], ["Ge", 0.625, 0.125, 0.322], ["Ge", 0.875, 0.375, 0.322], ["Ge", 0.625, 0.625, 0.322], ["Ge", 0.875, 0.875, 0.322], ["Ge", 0.0, 0.0, 0.276], ["Ge", 0.25, 0.25, 0.276], ["Ge", 0.0, 0.5, 0.276], ["Ge", 0.25, 0.75, 0.276], ["Ge", 0.5, 0.0, 0.276], ["Ge", 0.75, 0.25, 0.276], ["Ge", 0.5, 0.5, 0.276], ["Ge", 0.75, 0.75, 0.276], ["Ge", 0.125, 0.375, 0.23], ["Ge", 0.375, 0.125, 0.23], ["Ge", 0.125, 0.875, 0.23], ["Ge", 0.375, 0.625, 0.23], ["Ge", 0.625, 0.375, 0.23], ["Ge", 0.875, 0.125, 0.23], ["Ge", 0.625, 0.875, 0.23], ["Ge", 0.875, 0.625, 0.23], ["Ge", 0.0, 0.25, 0.184], ["Ge", 0.25, 0.0, 0.184], ["Ge", 0.0, 0.75, 0.184], ["Ge", 0.25, 0.5, 0.184], ["Ge", 0.5, 0.25, 0.184], ["Ge", 0.75, 0.0, 0.184], ["Ge", 0.5, 0.75, 0.184], ["Ge", 0.75, 0.5, 0.184], ["Ge", 0.125, 0.125, 0.138], ["Ge", 0.375, 0.375, 0.138], ["Ge", 0.125, 0.625, 0.138], ["Ge", 0.375, 0.875, 0.138], ["Ge", 0.625, 0.125, 0.138], ["Ge", 0.875, 0.375, 0.138], ["Ge", 0.625, 0.625, 0.138], ["Ge", 0.875, 0.875, 0.138], ["Ge", 0.9994, 0.9971, 0.0896], ["Ge", 0.2517, 0.249, 0.0949], ["Ge", 0.9926, 0.5011, 0.0919], ["Ge", 0.2494, 0.761, 0.0898], ["Ge", 0.502, 0.9999, 0.0878], ["Ge", 0.7474, 0.2522, 0.0899], ["Ge", 0.4968, 0.5077, 0.0934], ["Ge", 0.7515, 0.7503, 0.0885], ["Ge", 0.1147, 0.3628, 0.0523], ["Ge", 0.3716, 0.1376, 0.0435], ["Ge", 0.1292, 0.8824, 0.0369], ["Ge", 0.3895, 0.6453, 0.0462], ["Ge", 0.6101, 0.3806, 0.0461], ["Ge", 0.8785, 0.1285, 0.044], ["Ge", 0.6245, 0.869, 0.039], ["Ge", 0.8744, 0.6179, 0.0391], ["Ge", 0.0439, 0.2143, 0.9992], ["Ge", 0.221, 0.0547, 0.9952], ["Ge", 0.047, 0.703, 0.9949], ["Ge", 0.2517, 0.498, 0.0206], ["Ge", 0.4522, 0.3051, 0.9964], ["Ge", 0.779, 0.9825, 0.9949], ["Ge", 0.5114, 0.724, 0.9754], ["Ge", 0.7103, 0.5151, 0.997], ["Zr", 0.9855, 0.6404, 0.8779], ["O", 0.1092, 0.5185, 0.7326], ["O", 0.162, 0.5909, 0.9825], ["O", 0.0292, 0.2414, 0.6525], ["O", 0.396, 0.0781, 0.5574], ["Zr", 0.1366, 0.3287, 0.6121], ["O", 0.3667, 0.4605, 0.8752], ["O", 0.7779, 0.3519, 0.6254], ["Lu", 0.7263, 0.7504, 0.7237], ["O", 0.0006, 0.7236, 0.9393], ["Lu", 0.1957, 0.5683, 0.672], ["O", 0.746, 0.8647, 0.9493], ["Lu", 0.0148, 0.3377, 0.887], ["O", 0.7988, 0.1099, 0.6552], ["O", 0.6116, 0.6525, 0.6829], ["O", 0.7136, 0.2008, 0.7193], ["O", 0.3399, 0.038, 0.859], ["O", 0.8141, 0.6887, 0.7808], ["O", 0.9269, 0.9674, 0.5015], ["N", 0.8453, 0.3553, 0.494], ["Lu", 0.7776, 0.9662, 0.5373], ["Zr", 0.713, 0.5479, 0.901], ["Lu", 0.4444, 0.726, 0.6472], ["Zr", 0.6342, 0.955, 0.9099], ["O", 0.5876, 0.9903, 0.5041], ["O", 0.6366, 0.2715, 0.7997], ["O", 0.0001, 0.2897, 0.9532], ["O", 0.3823, 0.8922, 0.4834], ["O", 0.0714, 0.4931, 0.6181], ["O", 0.3872, 0.5369, 0.679], ["O", 0.7117, 0.0834, 0.955], ["N", 0.3376, 0.4144, 0.978], ["O", 0.0995, 0.3769, 0.8214], ["O", 0.4625, 0.23, 0.6653], ["N", 0.7963, 0.6685, 0.6178], ["Zr", 0.1793, 0.7847, 0.5874], ["N", 0.2854, 0.0378, 0.9417], ["O", 0.3811, 0.6848, 0.9378], ["Zr", 0.5232, 0.4231, 0.8312], ["O", 0.7534, 0.4218, 0.9522], ["Zr", 0.4709, 0.8977, 0.5484], ["O", 0.1872, 0.2115, 0.7481], ["O", 0.7663, 0.7808, 0.5098], ["O", 0.1097, 0.7615, 0.6544], ["O", 0.5783, 0.5954, 0.8572], ["O", 0.2492, 0.9203, 0.7666], ["Lu", 0.1388, 0.8314, 0.818], ["O", 0.981, 0.0391, 0.9041], ["N", 0.1395, 0.0966, 0.484], ["O", 0.0631, 0.2033, 0.5705], ["O", 0.4223, 0.2575, 0.8321], ["Zr", 0.4843, 0.712, 0.8231], ["O", 0.5741, 0.3242, 0.5927], ["O", 0.1545, 0.9534, 0.5727], ["O", 0.6204, 0.4841, 0.7786], ["O", 0.8022, 0.6998, 0.8861], ["O", 0.5353, 0.8958, 0.6723], ["Zr", 0.6564, 0.2401, 0.6579], ["O", 0.4543, 0.0524, 0.7724], ["O", 0.6388, 0.6095, 0.4798], ["O", 0.7906, 0.8913, 0.6881], ["N", 0.621, 0.4124, 0.6897], ["Lu", 0.3766, 0.5759, 0.5547], ["O", 0.1858, 0.227, 0.8893], ["O", 0.285, 0.2558, 0.5117], ["O", 0.0745, 0.636, 0.8185], ["O", 0.4032, 0.5465, 0.7945], ["O", 0.2458, 0.7224, 0.5244], ["Zr", 0.4187, 0.3869, 0.6431], ["Lu", 0.4577, 0.2777, 0.5391], ["Lu", 0.5073, 0.5579, 0.731], ["O", 0.5934, 0.0911, 0.6218], ["Lu", 0.3719, 0.1965, 0.9006], ["O", 0.5746, 0.8494, 0.8535], ["N", 0.8609, 0.9357, 0.6029], ["O", 0.0142, 0.7339, 0.5811], ["Lu", 0.9415, 0.566, 0.576], ["Zr", 0.2956, 0.5324, 0.9276], ["N", 0.0373, 0.0025, 0.6868], ["Zr", 0.149, 0.05, 0.8921], ["Zr", 0.7424, 0.3216, 0.5588], ["O", 0.4861, 0.7233, 0.5373], ["O", 0.3743, 0.8702, 0.6027], ["O", 0.1004, 0.0334, 0.8255], ["O", 0.5399, 0.7525, 0.7618], ["Zr", 0.7234, 0.3611, 0.7488], ["O", 0.7853, 0.9628, 0.8741], ["O", 0.2982, 0.003, 0.6875], ["O", 0.5077, 0.2568, 0.9463], ["Lu", 0.1714, 0.146, 0.6851], ["Lu", 0.0428, 0.3328, 0.7603], ["O", 0.8066, 0.9674, 0.784], ["O", 0.8172, 0.1561, 0.5663], ["Zr", 0.5433, 0.1364, 0.8174], ["Lu", 0.4063, 0.0594, 0.6329], ["Lu", 0.7762, 0.8186, 0.8281], ["O", 0.6293, 0.8696, 0.5798], ["O", 0.4628, 0.4563, 0.507], ["Lu", 0.8629, 0.0598, 0.7245], ["O", 0.2503, 0.1677, 0.6167], ["Lu", 0.9065, 0.0835, 0.832], ["Lu", 0.7142, 0.2498, 0.9175], ["O", 0.3228, 0.7526, 0.8407], ["O", 0.5824, 0.1149, 0.8814], ["Zr", 0.6918, 0.9541, 0.6377], ["O", 0.2428, 0.3706, 0.663], ["O", 0.5343, 0.5746, 0.604], ["N", 0.6238, 0.6127, 0.9603], ["O", 0.3209, 0.7592, 0.6988], ["Zr", 0.9082, 0.8825, 0.9193], ["O", 0.1662, 0.8674, 0.8897], ["O", 0.0208, 0.518, 0.5173], ["O", 0.2875, 0.6493, 0.6099], ["O", 0.1415, 0.5349, 0.8926], ["O", 0.3406, 0.3956, 0.5832], ["Zr", 0.6874, 0.524, 0.6364], ["Lu", 0.6646, 0.6768, 0.5548], ["Zr", 0.1552, 0.8733, 0.7067], ["O", 0.88, 0.4445, 0.7518], ["Lu", 0.2644, 0.0937, 0.7939], ["Zr", 0.2072, 0.1071, 0.5512], ["O", 0.8946, 0.68, 0.699], ["Lu", 0.2217, 0.5138, 0.8262], ["O", 0.7535, 0.5022, 0.5627], ["O", 0.6389, 0.3898, 0.878], ["O", 0.8615, 0.2327, 0.8718], ["O", 0.0634, 0.7827, 0.7522], ["Zr", 0.9699, 0.6235, 0.7537], ["Zr", 0.9358, 0.1041, 0.6136], ["Lu", 0.4233, 0.9018, 0.7306], ["O", 0.892, 0.4937, 0.8832], ["O", 0.5078, 0.865, 0.9447], ["O", 0.6348, 0.2525, 0.5074], ["O", 0.9297, 0.9364, 0.9829], ["O", 0.9256, 0.1869, 0.7713], ["Lu", 0.3471, 0.8686, 0.9012], ["O", 0.9616, 0.8165, 0.8527], ["Zr", 0.9191, 0.7882, 0.6403]]}, "definitions": "The barrier for holes is the channel's valence edge less the insulator's, and that for electrons is the insulator's conduction edge less the channel's. By our own rule, the glass's valence edge passes over one filled level for every 20 anions, which in oxides usually puts it 0.2 to 0.7 eV under the highest, and with nitrogen can put it further. Its conduction edge passes over up to as many empty levels that are spread over fewer than ten atoms.", "run_times": ["r²SCAN and HSE06 on the channel's crystal in our DFT code (8 atoms): 44 s on 16 vCPUs (Intel Xeon).", "melt, quench and vibrations of the glass with PET-MAD, 6 runs (101 atoms): 2,057 to 2,162 s each on 4 vCPUs (AMD EPYC).", "r²SCAN relaxation of the glass in our DFT code, 6 runs (101 atoms): 250 to 1,208 s each on 16 vCPUs (AMD EPYC, Intel Xeon).", "levels of the glass in our DFT code, once with HSE06 and twice with dielectric-dependent PBE0, 6 runs (101 atoms): 399 to 893 s each on 16 vCPUs (AMD EPYC, Intel Xeon).", "melt and quench of the insulator on the channel with PET-MAD, 10 runs (226 atoms): 784 to 1,295 s each on 16 vCPUs (AMD EPYC, Intel Xeon).", "r²SCAN relaxation of the stack in our DFT code, 10 runs (226 atoms): 299 to 647 s each on 16 vCPUs (AMD EPYC)."]}